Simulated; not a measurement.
{"formula": "BeSiAsP", "space_group": "Cc", "property": "surface energy and band edges", "of": {"face": "(1 1 0)", "terminations": ["half a plane of Be, with As at 0.59 Å beneath it as cut", "half a plane of Be, with As at 0.50 Å beneath it as cut"]}, "method": {"name": "r²SCAN on a slab, with HSE06 for the band edges that are marked so", "program": "dft", "known_error": "We haven't tested such a face's values against measurement."}, "notes": ["The surface stress is rough: in our test on one face of a metal, it went from 0.8 to 1.9 N/m with the mesh and the thickness.", "The cut leaves half of one plane on each side, and a face that ends in a whole plane can have very different values.", "The cut breaks 6.6 Be–As (2.25 to 2.26 Å), 3.3 Be–P (2.18 Å) and 3.3 Si–As (2.35 Å) bonds per nm², for the two new faces together.", "The slab's two sides differ, so its energy and stress are their means, and any pair of numbers is in the order of the terminations.", "The slab is bare and stoichiometric. A learned potential (PET-OMat) chose its cut and starting positions, from which r²SCAN relaxed it, with its middle held. A reconstruction may have been missed.", "The remaining notes are on the crystal's structure and ground state.", "The gap in r²SCAN is typically 20 to 30% too narrow, by our tests."], "caution": "Some of these results are doubtful; see the notes after them.", "values": {"mean_surface_energy_J_per_m2": 1.35, "ionisation_energy_eV": null, "electron_affinity_eV": null, "mean_tensile_surface_stress_averaged_over_directions_N_per_m": 1.4, "outer_atoms_move_out_from_slab_middle_A": [{"Be": -0.78}, {"Be": -0.78}]}, "structure": {"cell": {"a": 7.39, "b": 7.39, "c": 6.372, "beta": 125.22}, "sites": [["Be", "4a", 0, 0.133, 0], ["Si", "4a", 0.0134, 0.3807, 0.4999], ["As", "4a", 0.1241, 0.1164, 0.7501], ["P", "4a", 0.1392, 0.3685, 0.2499]], "relaxed_in": "r²SCAN", "starting_structure": "a calculated one from the Open Quantum Materials Database", "slab": {"atoms": 80, "thickness_A": 23.4, "surface_cell": {"a": 5.23, "b": 11.64, "gamma": 89.9}}}, "ground_state": {"method": "r²SCAN", "program": "dft", "energy_above_hull_meV_per_atom": 4, "magnetic_order": "none"}, "notes_on_the_results": {"notes": ["Once relaxed, the slab seems to have an electric field inside, which tilts its levels from one face to the other. So its levels are unreliable, and aren't given as values.", "Relaxing forms new Be–Si bonds of 2.40 Å.", "It moves Be atoms by up to 1.2 Å, so the values are of a face that has rearranged, and may no longer end as it was cut.", "The slab has no gap, because its faces have states of their own or charge passes between them. Moments or a larger reconstruction could open a gap and lower the energy.", "Another cut of this face gives 1.39 J/m², as the mean of its two sides.", "Another cut of this face gives 1.22 J/m², as the mean of its two sides."]}, "run_times": {"this_property": ["The learned potential PET-OMat, first guess at the structure, which DFT may not use (8 atoms): 8 s on 4 vCPUs (AMD EPYC).", "The learned potential PET-OMat, screening and relaxations of candidate slabs, 3 runs (at most 128 atoms): from 40 s (1 face) to 4.5 min (14 faces) on 16 vCPUs, summing to 6.4 min.", "r²SCAN relaxation in a fixed cell, 16 runs (cell with vacuum): from 13 s (24 atoms, 9 k-points, 6 steps) to 3.6 min (80 atoms, 28 k-points, 5 steps) on 16 vCPUs (AMD EPYC), summing to 15 min.", "r²SCAN single point, 10 runs: from 9 s (8 atoms, 80 k-points) to 35 s (24 atoms, 16 k-points, cell with vacuum) on 4 vCPUs (AMD EPYC), summing to 3.0 min.", "r²SCAN single point, 34 runs: from 10 s (16 atoms, 72 k-points) to 4.5 min (80 atoms, 55 k-points, cell with vacuum) on 16 vCPUs (AMD EPYC), summing to 34 min.", "r²SCAN single point with band energies, 5 runs (cell with vacuum): from 51 s (40 atoms, 16 k-points, bands at 20 k-points) to 3.8 min (80 atoms, 15 k-points, bands at 17 k-points) on 16 vCPUs (AMD EPYC), summing to 8.7 min.", "r²SCAN single point with band energies, 2 runs (8 atoms, bands at 1 k-point): 7 s (60 k-points) and 9 s (5×5×5 k-mesh) on 4 vCPUs (AMD EPYC).", "HSE06 single point with band energies, 2 runs (8 atoms, 5×5×5 k-mesh): 16 s (bands at 2 k-points) and 34 s (bands at 1 k-point) on 16 vCPUs (AMD EPYC).", "HSE06 single point, 7 runs (cell with vacuum): from 72 s (24 atoms, 4 k-points) to 28 min (48 atoms, 8 k-points) on 16 vCPUs (AMD EPYC), summing to 82 min.", "Together these used 39 vCPU-hours.", "These runs were for 8 cuts of its faces together."]}}